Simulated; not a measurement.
{"formula": "Sc6Mg5Sn", "space_group": "Cmmm", "property": "magnetic moments under pressure", "method": {"name": "r²SCAN, from cells of slightly less and more volume with the shape and atoms relaxed, at 0 K", "program": "dft", "known_error": "In our tests of r²SCAN on three strongly magnetic metals, the net moment's fall with pressure was within 12% of the measured one in two of them, but three times too small in YFe₂, and in 29 crystals whose d ln m/d ln V was 1 or more, another meta-GGA found no magnetic order in half, and typically differed by a factor of two in the rest."}, "notes": ["The values leave out spin–orbit coupling."], "caution": "The crystal's structure or ground state is in some doubt; see the notes after the results.", "values": {"log_moment_slope_with_log_volume": 1.08, "hydrostatic_bulk_modulus_GPa": 56.1}, "structure": {"cell": {"a": 5.077, "b": 15.25, "c": 7.081}, "sites": [["Sc", "4k", 0, 0, 0.2512], ["Sc", "8n", 0, 0.3335, 0.2487], ["Mg", "2b", 0.5, 0, 0], ["Mg", "4i", 0, 0.166, 0], ["Mg", "4j", 0, 0.1716, 0.5], ["Sn", "2c", 0.5, 0, 0.5]], "relaxed_in": "r²SCAN", "starting_structure": "a calculated one from the Alexandria database"}, "ground_state": {"method": "r²SCAN", "program": "dft", "energy_above_hull_meV_per_atom": 15, "magnetic_order": "antiferromagnetic"}, "notes_on_the_results": {"notes": ["With 2% less and more volume (steps of 0.02 in ln V), and the shape and atoms relaxed, in the same magnetic order, the pressure changes by +1.17 and −1.08 GPa, which is a bulk modulus of 56.1 GPa. Each 1% of volume changes a by 0.35%, b by 0.35% and c by 0.30%.", "The integral of the spin density's size, which is 0.21 μB per atom, changes by −2.12% when squeezed and by +2.21% when stretched, so d ln m/d ln V is 1.08.", "The remaining notes are on the crystal's structure and ground state.", "DFT often gives a metal weak moments that the real one lacks, so this one's may not be real.", "In its magnetic order, a distortion strains the crystal by up to 1.4% and shifts atoms by up to 0.02 Å, which is averaged out in the structure that is given."]}, "run_times": {"this_property": ["r²SCAN relaxation in a fixed cell, 9 runs (24 atoms, 180 k-points, spin-polarised): from 81 s (1 step) to 2.5 min (3 steps) on 16 vCPUs (AMD EPYC), summing to 17 min."]}}